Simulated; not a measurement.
{"formula": "Au4ZnAl2", "space_group": "Pbam", "property": "Bader charges", "method": {"name": "r²SCAN, with Bader's analysis of the density", "program": "our DFT code", "known_error": "In our tests on over 100 crystals, our DFT code's and VASP's mean charges of an element differed by 0.01 e in the median, and by about 0.3 e at most, in perchlorates, where our DFT code's match a calculation with all the electrons."}, "notes": ["Sites are numbered by element in the order of the structure's list, and are given only where an element's atoms differ by 0.05 e or more.", "A Bader charge is not an oxidation state: in a salt it's usually smaller, and in an alloy it also counts how the atoms share the space.", "Our own script averages the atoms' charges, and gives any maximum of the density on a bond between two like atoms of a non-metal or metalloid to those atoms.", "Electrons between the atoms, as in an electride, count as an atom's unless the density has a maximum there.", "The values leave out spin–orbit coupling."], "caution": "The crystal's structure or ground state is in some doubt; see the notes after the results.", "values": {"mean_charges_e": {"Au": -1.11, "Zn": 0.63, "Al": 1.9}, "charges_of_unlike_sites_e": {"Au1": -0.99, "Au2": -1.23}, "mean_basin_volumes_Å3": {"Au": 24.3, "Zn": 12.1, "Al": 7.6}}, "structure": {"cell": {"a": 5.527, "b": 10.62, "c": 4.233}, "sites": [["Au", "4g", 0.1445, 0.2318, 0], ["Au", "4h", 0.1992, 0.9012, 0.5], ["Zn", "2a", 0, 0, 0], ["Al", "4h", 0.151, 0.6321, 0.5]], "relaxed_in": "r²SCAN", "starting_structure": "a calculated one from the Alexandria database"}, "ground_state": {"method": "r²SCAN", "program": "our DFT code", "energy_above_hull_meV_per_atom": 49, "magnetic_order": "none"}, "notes_on_the_results": {"notes": ["The remaining notes are on the crystal's structure and ground state.", "The crystal's relaxation moved far from the starting structure."]}, "run_times": {"this_property": ["Our DFT code, r²SCAN single point with Bader charges (14 atoms, 378 k-points): 13 s on 16 vCPUs (AMD EPYC)."]}}